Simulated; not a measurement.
{"formula": "C17H15N3O4S", "space_group": "P-1", "property": "point defect", "of": {"defect": "O vacancy", "site": ["O", "2i", 0.4779, 0.5575, 0.7422]}, "method": {"name": "r²SCAN+rVV10 supercell at one k-point, searched from several starting structures in PBEsol, corrected for its size, and set against HSE06's band edges", "program": "VASP 6.6.1, with our DFT code for the band edges and the permittivity, and pydefect 0.10.1 for the correction", "known_error": "Seven anion vacancies' levels were 0.6 eV from measured ones on average; formation energies were 0.5 eV off for Schottky and Frenkel pairs, nearly all in halides, and a like calculation of neutral oxygen vacancies was 0.8 eV off."}, "notes": ["The remaining notes are on the crystal's structure and ground state.", "In a crystal of molecules, the gap in r²SCAN+rVV10 was typically 35 to 45% narrower than by G₀W₀ in our tests."], "caution": "Some of these results are doubtful; see the notes after them.", "values": {"stable_charges": null, "transition_levels": null, "formation_energy_with_fermi_level_at_valence_band_top_eV": null, "formation_energy_with_fermi_level_in_mid_gap_eV": null}, "structure": {"cell": {"a": 7.159, "b": 9.186, "c": 12.96, "alpha": 67.66, "beta": 85.75, "gamma": 73.79}, "sites": [["C", "2i", 0.0143, 0.2734, 0.2995], ["C", "2i", 0.0929, 0.1124, 0.3527], ["C", "2i", 0.0783, 0.6198, 0.643], ["C", "2i", 0.185, 0, 0.2951], ["C", "2i", 0.2084, 0.3857, 0.6145], ["C", "2i", 0.2077, 0.7996, 0.9095], ["C", "2i", 0.2216, 0.5253, 0.5205], ["C", "2i", 0.2678, 0.3507, 0.9862], ["C", "2i", 0.2791, 0.2278, 0.6157], ["C", "2i", 0.2791, 0.288, 0.9029], ["C", "2i", 0.3124, 0.5082, 0.4256], ["C", "2i", 0.3692, 0.2118, 0.521], ["C", "2i", 0.3862, 0.3494, 0.4293], ["C", "2i", 0.3794, 0.8345, 0.058], ["C", "2i", 0.3865, 0.7719, 0.9745], ["C", "2i", 0.4346, 0.3198, 0.0474], ["C", "2i", 0.4548, 0.1936, 0.8809], ["H", "2i", 0.0911, 0.0599, 0.4432], ["H", "2i", 0.0224, 0.3278, 0.2099], ["H", "2i", 0.1035, 0.9101, 0.3084], ["H", "2i", 0.0794, 0.872, 0.9357], ["H", "2i", 0.1303, 0.4222, 1.0033], ["H", "2i", 0.1931, 0.0658, 0.2056], ["H", "2i", 0.2243, 0.8611, 0.8202], ["H", "2i", 0.185, 0.682, 0.9205], ["H", "2i", 0.2649, 0.121, 0.686], ["H", "2i", 0.3314, 0.9297, 0.3307], ["H", "2i", 0.2413, 0.9056, 0.0756], ["H", "2i", 0.3274, 0.6122, 0.3528], ["H", "2i", 0.4274, 0.0916, 0.5186], ["H", "2i", 0.427, 0.3693, 0.1118], ["H", "2i", 0.4622, 0.1426, 0.8173], ["O", "2i", 0.0534, 0.183, 0.8153], ["O", "2i", 0.0922, 0.57, 0.1395], ["O", "2i", 0.4582, 0.8161, 0.6654], ["O", "2i", 0.4779, 0.5575, 0.7422], ["N", "2i", 0.1145, 0.4475, 0.6928], ["N", "2i", 0.1403, 0.6659, 0.541], ["N", "2i", 0.49, 0.3236, 0.3341], ["S", "2i", 0.0689, 0.3296, 0.8248]], "relaxed_in": "r²SCAN+rVV10", "starting_structure": "a measured one from the Crystallography Open Database"}, "ground_state": {"method": "r²SCAN+rVV10", "program": "our DFT code", "energy_above_hull_meV_per_atom": 319, "magnetic_order": "none"}, "notes_on_the_results": {"notes": ["Charges from +2 to −2 were calculated, in a supercell of 160 atoms whose images lie 9.9 Å apart. There, at one mean-value k-point, away from Γ, VASP relaxed ten defect structures with PBEsol, and then, with r²SCAN+rVV10, the best at each charge that the defect held. A relaxation stops, often at its first step in the second functional, once it is predicted to gain under 4 meV more in the first or 8 meV in the second, and that gain is counted. One that runs out of steps may have up to 50 meV left. The size correction (after Kumagai and Oba) uses a static permittivity of 2.9 to 4.4 by axis. Of three sites it is on the one that is lowest at a charge of 0, by 0.05 and 0.43 eV in PBEsol. Its other charges were started only there, and on another site its levels may differ. Of the four sites that O has, only three were calculated.", "The band edges are HSE06's, by our DFT code, 2.9 eV apart. Aligned by the mean electrostatic potential, HSE06's valence-band top lies 0.32 eV below r²SCAN+rVV10's, and its conduction-band bottom 0.43 eV above r²SCAN+rVV10's, whose gap is 2.18 eV with the supercell's settings. Unless it is said below, a deep level stays put while those edges move, so its depth changes by that edge's shift.", "The defect's levels aren't settled, since at a charge of +1 a run didn't finish or didn't settle.", "The study goes on without counting those runs of the defect, so none of the numbers below is settled. That leaves no calculated state at a charge of +1, though one there may be stable. It may lie far lower, so any formation energy below may be far too high, and any charge beyond those that were calculated is a guess. The states that are counted give no level in the gap.", "At a charge of 0, its nearest N (at first 1.23 Å away) moves about 0.1 Å inwards.", "Formation energy, not settled: −0.67 eV with the Fermi level in mid-gap (−0.67 eV at the valence-band top and −0.67 eV at the conduction-band bottom), with a chemical potential, counted from the element at 0 K, of −2.43 eV for O, in equilibrium with elemental C, solid H₂O from the Materials Project, solid (NH₄)₂S₅ from the Materials Project, solid (NH₄)₂S from OQMD and solid (NH₄)₂CO₃·H₂O from OQMD. By these energies the crystal can't form from H₂, N₂ and O₂ at 1000 K and 1 bar (−0.71 eV for H, −1.03 eV for N and −1.10 eV for O), so, of the growths that its competing phases allow, the one that needs the least of those gases is taken, whether or not it is the best. Where the energy is below zero, the defect would form until it had moved the Fermi level. These energies put the crystal 319 meV per atom above its competing phases of other formulas, so it is taken as level with them, which narrows the chemical potentials' range or fixes them.", "The remaining notes are on the crystal's structure and ground state.", "Its volume ends 9% smaller than in the measured structure from which it began. The calculation leaves out thermal and zero-point expansion."]}, "run_times": {"this_property": ["Our DFT code, r²SCAN single point, 2 runs (80 atoms): 23 s (18 k-points) and 38 s (64 k-points) on 16 vCPUs (Intel Xeon).", "Our DFT code, r²SCAN single point with band energies, 4 runs (80 atoms): from 25 s (24 k-points, bands at 4 k-points) to 46 s (18 k-points, bands at 15 k-points) on 16 vCPUs (Intel Xeon), summing to 2.5 min.", "Our DFT code, HSE06 single point with band energies (80 atoms, 12 k-points, bands at 2 k-points): 5.9 min on 32 vCPUs (Intel Xeon).", "Our DFT code, r²SCAN DFPT Γ-point phonons, permittivity and Born charges with their ground state (80 atoms, 24 k-points, further k-points of its own for the field's response): 11 min on 16 vCPUs (Intel Xeon).", "pydefect, finite-size charge corrections, 8 runs: 2 to 4 s each on 4 vCPUs, summing to 18 s.", "Its runs, timed or not, include those on the perfect crystal, and any on an element, but not those behind its hull of competing phases."]}}